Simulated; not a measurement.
{"step": "Mo((CH3)3CN)2(N(CH3)2)N* → Mo((CH3)3CN)2(N(CH3)2)* + N*", "face": "β-Mo₂N(001)", "about": "Part of a network of reactions for the thermal atomic layer deposition of Mo2N on itself. The slab was cut from the crystal at rev-vdW-DF2's lattice (a = 4.244, c = 7.987 Å), and is 10.3 Å thick, with its lowest 67% of atoms held and Mo and N outermost. In rev-vdW-DF2 it had the lowest surface energy of 12 endings with the film's own formula, of 8 low-index faces that aren't polar, each in its smallest cell. In rev-vdW-DF2's tests of this slab with Cl, CO and an adatom, a finer k-mesh than the energies' moved an energy of adsorption by up to 0.03 eV (1.3%), a wider cell (where the site was the same) by 0.01 eV (0.4%), and more held layers by 0.01 eV (0.6%), where the percentages are of those energies' mean size. In rev-vdW-DF2 3.5% of the bulk crystal's phonon modes are imaginary, down to 125i cm⁻¹, so it may distort, though this slab didn't. By that functional's static energies this ending would take up more N wherever the film is stable, so a lone fragment here binds to a face that would probably be partly covered. Vibrations are taken on a rigid slab, so by the reduced mass the stretch of a bond to one of its N, other than H's, can be a quarter or more too low. The film is taken to be this form of the crystal, though it may grow in another, or be amorphous.", "method": "Plane-wave PAW DFT in our DFT code. rev-vdW-DF2 made the structures and vibrations, from starts that learned potentials proposed, and r²SCAN+rVV10, optB88-vdW and RPBE are single points on those structures. optB88-vdW is close kin to rev-vdW-DF2, so their agreement shows little, and RPBE has no dispersion, so it binds large fragments too weakly. A star marks what is adsorbed. Each fragment is alone in its cell on a clean face, where a film that grows is crowded and rough. Energies are electronic, with no zero-point energy unless they say so. The slab is Mo108N54, with its lowest 108 atoms held, in a cell of 1.62 nm² by 30 Å, with a dipole correction. Its k-mesh is 2×2 shifted for structures and 2×2 shifted for energies, which are extrapolated from a Gaussian smearing of 0.2 eV. Each energy had a search for lower electronic states. rev-vdW-DF2's also tested for a magnet, and the other methods have spin only where it found one. Wavenumbers are with the slab held still, so by the reduced mass the stretch of a bond to one of its atoms is too low, by up to about half where that atom is much the lighter. Reactants and products are each at their lowest found, and apart, from runs that aren't among those timed here. Atoms count as bonded within 1.22 times the sum of their covalent radii plus 0.1 Å, and hollows of different stacking aren't told apart.", "search": "The learned potential PET-MAD began 18 scans and 40 guesses with the bonds half made, and refined the lowest, which it also tried at 24 other places. Another learned potential climbed from 32 copies of the lowest tops. DFT tried 4 of the lowest paths, and a lower one may exist. Moves between sites and conformers are taken to be faster than the step. One calculator jumped between all these structures, which is the likely cause of any warning on its trajectory's energy.", "known_errors": ["Against 15 barriers of small molecules on Ru, Rh, Ir and NiAl, derived from measurements (three are those of functionals that match molecular beams, one of them RPBE), the mean absolute error was 0.41 eV (46% of the mean size) in rev-vdW-DF2, 0.50 (55%) in r²SCAN+rVV10, 0.35 (39%) in optB88-vdW and 0.16 (18%) in RPBE. On average rev-vdW-DF2 put the 7 from the gas 0.56 eV (77%) too low, the 5 splittings on the surface 0.29 eV (31%) too low and the 3 recombinations 0.28 eV (22%) too high. In rev-vdW-DF2, 29 differences between them of over 0.2 eV (0.87 on average) were 58% off, and 86% had the right sign. So rev-vdW-DF2 missed our pass mark (0.2 eV and 25%, with differences under 50% off and 85% right in sign). RPBE met it. Trends between faces are barely tested. No measured case had a halogen, a precursor or a large ligand, or was on Mo or a silicide.", "In all 26 whole reactions that were checked against tabulated enthalpies (of metal halides, carbonyls and RuO₄), all four methods put the way from the gaseous precursor to the film too far uphill, by a mean 1.6 to 1.9 eV a molecule (47% to 57% of the mean size). Their spread doesn't show this error, and how it's shared among the steps is unknown.", "A random 162 steps were searched again on PET-MAD alone, about three times as hard and from another seed. In rev-vdW-DF2 its top was over 0.1 eV lower (about 14% of a typical barrier) in 24, and that much higher in 11. Only 10 of the lower ones were converged saddles that lead to the products, and those were at most 0.5 eV lower.", "As a test of the program alone, VASP made r²SCAN+rVV10 single points on the same structures for 1099 steps of smaller fragments without spin. Its barriers differed from our DFT code's by a mean 0.004 eV (0.6% of their mean size), and by at most 0.03."], "outcome": "The top is a saddle that was converged on DFT's forces, with a negative curvature along its mode. DFT relaxations from its two sides gave the structures before and after it. Those could stop at 0.05 eV/Å, so either may be a shelf and no true minimum.", "top_above_the_reactants_eV": {"rev-vdW-DF2": 0.97, "r²SCAN+rVV10": 1.02, "optB88-vdW": 0.94, "RPBE": 0.82, "range": "0.20 eV, 21% of their mean size (0.08 eV without RPBE)"}, "reaction_energy_eV": {"rev-vdW-DF2": -0.17, "r²SCAN+rVV10": 0.02, "optB88-vdW": -0.1, "RPBE": -0.18, "range": "0.20 eV, 170% of their mean size (0.19 eV without RPBE)", "signs": "too near zero to tell"}, "rates": {"about": "By transition-state theory, at kT/h over the highest in free energy of the top and the two sides, with no tunnelling, diffusion or count of equivalent paths. Where two fragments meet, a constant is per site, and is to be multiplied by both coverages. The adsorbate's atoms vibrate harmonically on a rigid slab, with imaginary modes and those under 50 cm⁻¹ raised to that, which understates the entropy of what is loosely bound.", "°C": [200, 300, 400], "forward": {"rev-vdW-DF2_zero_point_change_to_the_top_eV": 0.01, "rev-vdW-DF2_prefactor_over_the_top_at_300_°C_per_s": "8.3e+12", "log10_rate_constant_per_s": {"rev-vdW-DF2": [2.4, 4.3, 5.6], "r²SCAN+rVV10": [2.0, 3.9, 5.3], "optB88-vdW": [2.8, 4.6, 5.9], "RPBE": [4.1, 5.6, 6.8], "range": [2.1, 1.7, 1.5], "range_without_RPBE": [0.8, 0.7, 0.6]}}, "backward": {"rev-vdW-DF2_zero_point_change_to_the_top_eV": 0.01, "rev-vdW-DF2_prefactor_over_the_top_at_300_°C_per_s": "4.2e+12", "log10_rate_constant_per_s": {"rev-vdW-DF2": [0.3, 2.4, 3.9], "r²SCAN+rVV10": [1.8, 3.7, 5.0], "optB88-vdW": [1.4, 3.3, 4.7], "RPBE": [1.8, 3.7, 5.0], "range": [1.5, 1.3, 1.1], "range_without_RPBE": [1.5, 1.3, 1.1]}}}, "in_rev-vdW-DF2": {"apart": {"Mo((CH3)3CN)2(N(CH3)2)N*": "Mo to 4 Mo; N to 1 Mo (×4)", "Mo((CH3)3CN)2(N(CH3)2)*": "Mo to 4 Mo; N to 1 Mo (×3)", "N*": "N to 4 Mo"}, "along_the_path": {"before": {"eV_against_the_top_on_the_structures_mesh": -0.84, "parting_Mo1–N39_Å": 2.1, "bonded": "Mo to 4 Mo; H to 1 Mo; N to 1 Mo (×4)"}, "top": {"eV_against_the_top_on_the_structures_mesh": 0.0, "parting_Mo1–N39_Å": 3.3, "bonded": "Mo to 4 Mo; N to 1 Mo (×4)"}, "after": {"eV_against_the_top_on_the_structures_mesh": -1.01, "parting_Mo1–N39_Å": 4.68, "bonded": "Mo to 4 Mo; N to 1 Mo (×3); N to 4 Mo"}}, "at_the_top": {"bonds_to_the_slab_Å": {"Mo1–Mo(s)": [2.72, 2.73, 2.86, 3.09], "N15–Mo(s)": [2.05], "N29–Mo(s)": [2.0], "N34–Mo(s)": [2.2], "N39–Mo(s)": [1.73]}, "own_bonds_Å": {"C2–C6": 1.54, "C6–C7": 1.54, "C6–C11": 1.54, "Mo1–N15": 1.88, "C6–N15": 1.47, "C16–C20": 1.54, "C20–C21": 1.54, "C20–C25": 1.54, "Mo1–N29": 1.94, "C20–N29": 1.46, "Mo1–N34": 2.17, "C30–N34": 1.47, "N34–C35": 1.48}, "bader_charge_e": -1.82, "bader_charges_e": {"Mo1": 1.25, "C2": 0.01, "C6": 0.37, "C7": -0.01, "C11": 0.01, "N15": -1.09, "C16": 0.01, "C20": 0.38, "C21": 0.02, "C25": -0.01, "N29": -1.14, "C30": 0.29, "N34": -1.11, "C35": 0.3, "N39": -0.95}, "work_function_eV": {"clean": 4.16, "with_it": 3.35}, "d_band_centre_of_the_bonded_atoms_when_clean_eV": -0.31, "largest_move_of_a_slab_atom_Å": 0.31, "wavenumbers_cm-1": "156i 67 70 75 87 105 112 121 128 140 158 179 193 198 206 209 221 233 237 238 260 271 281 285 290 299 303 318 338 343 361 367 401 402 450 481 501 506 508 514 603 640 773 774 828 871 874 888 896 907 919 929 968 976 983 994 1007 1007 1010 1064 1099 1119 1140 1155 1184 1187 1192 1195 1196 1276 1282 1314 1330 1346 1354 1374 1400 1404 1406 1417 1420 1423 1426 1428 1430 1435 1437 1438 1442 1445 1450 1463 1470 2723 2764 2830 2834 2862 2900 2902 2903 2927 2940 2962 2965 2969 2975 2991 3001 3002 3006 3017 3022 3024 3029 3035 3042", "structure_Å": "Mo1 0.00 0.00 1.79; C2 2.17 -0.26 4.28; H3 2.91 -0.37 5.09; H4 1.50 -1.12 4.32; H5 1.59 0.66 4.47; C6 2.87 -0.18 2.91; C7 3.60 -1.51 2.65; H8 2.89 -2.32 2.42; H9 4.22 -1.82 3.51; H10 4.34 -1.36 1.82; C11 3.89 0.97 2.94; H12 4.68 0.78 3.69; H13 4.40 1.04 1.96; H14 3.41 1.93 3.18; N15 1.88 0.08 1.86; C16 -1.41 -1.91 4.15; H17 -1.73 -2.54 4.99; H18 -0.61 -1.24 4.51; H19 -2.27 -1.29 3.82; C20 -0.92 -2.77 2.97; C21 0.23 -3.69 3.40; H22 -0.11 -4.40 4.17; H23 1.08 -3.12 3.80; H24 0.59 -4.27 2.52; C25 -2.10 -3.63 2.50; H26 -2.50 -4.25 3.31; H27 -2.92 -3.01 2.11; H28 -1.72 -4.36 1.73; N29 -0.46 -1.88 1.90; C30 -1.68 2.46 2.72; H31 -1.94 3.52 2.53; H32 -1.58 2.33 3.81; H33 -2.50 1.82 2.37; N34 -0.41 2.11 2.05; C35 0.64 2.92 2.70; H36 1.62 2.72 2.25; H37 0.41 4.00 2.59; H38 0.69 2.70 3.79; N39 -3.28 -0.21 1.45; Mo(s) -2.48 0.03 -0.06; Mo(s) 1.87 0.08 -0.19; Mo(s) -0.31 2.08 -0.15; Mo(s) -0.26 -1.95 -0.10"}}, "notes": ["Whatever has over nine atoms other than H is in a wider cell than the rest. Each energy is taken against its own cell's clean slab."], "doubts": ["Some of these results are doubtful; see the notes after them."], "notes_on_the_results": {"doubts": ["Mo((CH3)3CN)2(N(CH3)2)N* had the program's warning on its electronic state: density in vacuum.", "Mo((CH3)3CN)2(N(CH3)2)* had the program's warning on its electronic state: density in vacuum."]}, "run_times": ["a search for a fragment's poses with the learned potential PET-MAD (201 atoms): 2,074 s on 16 vCPUs (Intel Xeon).", "a search for a step's saddles with the learned potential PET-MAD (201 atoms): 4,915 s on 16 vCPUs (AMD EPYC).", "rev-vdW-DF2 search for a saddle and its ends in our DFT code, with the learned potential PET-MAD choosing the steps, 2 runs (201 atoms): 3,975 to 5,777 s each on 16 vCPUs (AMD EPYC, Intel Xeon).", "rev-vdW-DF2 relaxation of a slab in our DFT code (162 atoms): 446 s on 16 vCPUs (Intel Xeon).", "rev-vdW-DF2 single point on a slab in our DFT code, with a search for lower electronic states, 3 runs (162 to 201 atoms): 199 to 755 s each on 16 vCPUs (AMD EPYC, Intel Xeon).", "r²SCAN+rVV10 single point on a slab in our DFT code, with a search for lower electronic states, 2 runs (162 to 201 atoms): 519 to 2,129 s each on 16 vCPUs (Intel Xeon).", "optB88-vdW single point on a slab in our DFT code, with a search for lower electronic states, 2 runs (162 to 201 atoms): 121 to 288 s each on 16 vCPUs (AMD EPYC, Intel Xeon).", "RPBE single point on a slab in our DFT code, with a search for lower electronic states, 2 runs (162 to 201 atoms): 101 to 171 s each on 16 vCPUs (AMD EPYC, Intel Xeon).", "searches for saddles and their ends with a learned potential, and not DFT (201 atoms): 32 s on one shared H100.", "rev-vdW-DF2 force constants of an adsorbate by finite differences in our DFT code, 7 runs (201 atoms): 2,218 to 7,641 s each on 16 vCPUs (AMD EPYC, Intel Xeon)."]}